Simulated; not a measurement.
{"formula": "MgCdTe2", "space_group": "Cm", "property": "relaxed structure and formation energy", "method": {"name": "r²SCAN+rVV10", "program": "dft", "known_error": "On compounds with a large volume per atom in our tests, it missed measured formation enthalpies by 0.06 eV per atom and volumes by 1.7% on average. Its competing phases and elements may have used one too. Put on one zero, their energies agreed within 0.13 meV per atom in nine of ten, but about one magnetic run in fifty ended in another state."}, "notes": ["A learned potential took the relaxation's first steps, and DFT finished it. No distortion of lower symmetry was looked for, except any that an order of spins or orbitals brings, so the crystal may be unstable against one.", "The values with spin–orbit coupling rest on a further run, with no atom moved. All the others leave it out.", "The hull is built from a list of measured and predicted phases of these elements, in the same method. Most of those were relaxed by a learned potential and then loosely by DFT, which in a few left the potential's cell as it was.", "A label such as Mg1 counts that element's sites, in the structure's order.", "The formation energy is relative to hcp Mg, hcp Cd and trigonal Te.", "The gap in r²SCAN+rVV10 is typically 20 to 30% too narrow, by our tests.", "With spin–orbit coupling a gap in r²SCAN+rVV10 is usually too narrow, so it needn't be nearer the real one than the gap without."], "values": {"formation_energy_eV_per_atom": -0.77, "energy_above_hull_meV_per_atom": 2, "cohesive_energy_eV_per_atom": 2.81, "band_gap_eV": 2.05, "gap_is_direct": true, "least_direct_gap_eV": 2.05, "density_g_per_cm3": 4.79, "volume_Å3_per_atom": 33.96, "magnetic_order": "none", "formation_energy_with_spin_orbit_eV_per_atom": -0.762, "band_gap_with_spin_orbit_eV": 1.8, "least_direct_gap_with_spin_orbit_eV": 1.8, "dimensions_of_bonding": 3, "is_polar": true, "nearest_neighbours_Å": {"Mg–Te": 2.78, "Cd–Te": 2.82}, "neighbours": {"Mg1 and Mg2": "4 Te at 2.78 to 2.79 Å [MgTe₄ tetrahedron]", "Cd1 and Cd2": "4 Te at 2.82 to 2.83 Å [CdTe₄ tetrahedron]", "Te1 and Te3": "2 Mg at 2.78 to 2.79 Å and 2 Cd at 2.82 to 2.83 Å", "Te2": "1 Mg at 2.78 Å and 3 Cd (2 at 2.82 and 1 at 2.83 Å)", "Te4": "3 Mg (1 at 2.78 and 2 at 2.79 Å) and 1 Cd at 2.83 Å"}, "lowest_mixture_of_other_formulas": [{"formula": "CdTe", "space_group": "F-43m", "share_of_atoms": 0.5, "formation_energy_eV_per_atom": -0.517, "structure_is_from": "the Materials Project"}, {"formula": "MgTe", "space_group": "P6_3mc", "share_of_atoms": 0.5, "formation_energy_eV_per_atom": -1.029, "structure_is_from": "the Materials Project"}], "energy_above_that_mixture_meV_per_atom": 2}, "structure": {"cell": {"a": 15.197, "b": 4.586, "c": 7.92, "beta": 100.07}, "sites": [["Mg", "2a", 0, 0, 0], ["Mg", "2a", 0.2507, 0, 0.7508], ["Cd", "2a", 0.5011, 0, 0.5003], ["Cd", "2a", 0.7504, 0, 0.2471], ["Te", "2a", 0.065, 0, 0.6922], ["Te", "2a", 0.3123, 0, 0.4398], ["Te", "2a", 0.5613, 0, 0.1826], ["Te", "2a", 0.814, 0, 0.9322]], "relaxed_in": "r²SCAN+rVV10", "before_relaxation": {"source": "a calculated one from the Alexandria database", "space_group": "Cm", "cell": {"a": 15.396, "b": 4.646, "c": 8.023, "beta": 100.11}, "sites": [["Mg", "2a", 0, 0, 0], ["Mg", "2a", 0.2509, 0, 0.7509], ["Cd", "2a", 0.5009, 0, 0.5008], ["Cd", "2a", 0.7499, 0, 0.2463], ["Te", "2a", 0.0652, 0, 0.6929], ["Te", "2a", 0.312, 0, 0.4398], ["Te", "2a", 0.5607, 0, 0.1823], ["Te", "2a", 0.814, 0, 0.9318]]}}, "notes_on_the_results": {"notes": ["Through its 4 Te, each Mg shares corners with 5 Mg (Mg–Te–Mg 110 to 111°) and 7 Cd. Through its 4 Te, each Cd shares corners with 7 Mg and 5 Cd (Cd–Te–Cd 108 to 109°).", "Another structure of this formula, one from the Materials Project in space group R3m, is level with the crystal, and has nearly the same volume.", "No moments survive from a start with parallel spins.", "The band gap is direct, at Γ."]}, "run_times": {"relaxation_and_ground_state": ["The learned potential PET-MAD, first guess at the structure, which DFT may not use (8 atoms): 12 s on 4 vCPUs (AMD EPYC).", "r²SCAN+rVV10 single point, 3 runs (8 atoms): from 9 s (24 k-points) to 19 s (128 k-points) on 4 vCPUs (AMD EPYC), summing to 40 s.", "r²SCAN+rVV10 relaxation (8 atoms, 36 k-points, 4 steps): 13 s on 4 vCPUs (AMD EPYC).", "r²SCAN+rVV10 single point with band energies (8 atoms, 36 k-points, bands at 100 k-points): 8 s on 16 vCPUs (AMD EPYC).", "r²SCAN+rVV10 single point with band energies, 3 runs (8 atoms, 36 k-points): from 7 s (bands at 10 k-points) to 12 s (bands at 15 k-points) on 4 vCPUs (AMD EPYC), summing to 29 s.", "r²SCAN+rVV10+SOC single point with band energies, 2 runs (8 atoms, 24 k-points): 11 s (with a search for the band edges over many further k-points) and 13 s (bands at 9 k-points) on 16 vCPUs (AMD EPYC).", "Together these used 15 vCPU-minutes."]}}